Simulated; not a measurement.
{"formula": "GeAs4S8", "space_group": "F-43m", "property": "piezoelectric response", "method": {"name": "r²SCAN, from the Berry phases and stresses of strained cells, the Born charges and the vibrations at Γ, at 0 K", "program": "dft", "known_error": "In our tests of r²SCAN on three crystals like wurtzite, d₃₃ was 2 to 20% from the measured one, and a soft crystal's coefficients, or those whose electrons' and atoms' parts largely cancel, can be much further off."}, "notes": ["The coefficients are the independent ones of one domain, in Voigt's notation, with x along a and y in the plane of a and b. e is for a held strain, and d for a free crystal."], "structure": {"cell": {"a": 10.576}, "sites": [["Ge", "4a", 0, 0, 0], ["As", "16e", 0.3857, 0.3857, 0.3857], ["S", "16e", 0.1213, 0.1213, 0.1213], ["S", "16e", 0.615, 0.615, 0.615]], "relaxed_in": "r²SCAN", "starting_structure": "a calculated one from the Open Quantum Materials Database"}, "values": {"largest_longitudinal_e_C_per_m2": null, "largest_longitudinal_d_pC_per_N": null, "largest_shear_d_pC_per_N": null, "size_of_hydrostatic_d_pC_per_N": null, "largest_longitudinal_g_mV_m_per_N": null, "largest_thickness_coupling_k2_percent": null, "largest_shear_thickness_coupling_k2_percent": null, "largest_clamped_film_e31f_C_per_m2": null, "largest_harvesting_figure_GPa": null, "e_C_per_m2": null, "d_pC_per_N": null}, "ground_state": {"method": "r²SCAN", "program": "dft", "energy_above_hull_meV_per_atom": 93, "magnetic_order": "none"}, "notes_on_the_results": {"notes": ["No reliable coefficients were found. With the atoms free, the lowest eigenvalue of the elastic constants, which counts a shear's constant twice, is −48.8 GPa, and still −42.7 GPa with the vibrations and strains stiffened by their likely error, so in this method the structure is mechanically unstable. The lowest eigenvalue belongs to a strain in the proportions ε₁ = ε₂ = −0.5, ε₃ = 1, with x along a and y in the plane of a and b. What the strained cells gave in r²SCAN follows. Those numbers are for a cell that is held in this shape, and don't count as results. Elastic constants, with the atoms free and no field: C₁₁ = 10.4, C₁₂ = 59.3 and C₄₄ = 11.7 GPa. Piezoelectric stress coefficient: e₁₄ = −0.40 C/m².", "The remaining notes are on the crystal's structure and ground state.", "In our tests on crystals of molecules, so narrow a gap in r²SCAN was typically 25 to 40% narrower than HSE06's, which may itself be too narrow."]}, "run_times": {"this_property": ["r²SCAN DFPT Γ-point phonons, permittivity and Born charges with their ground state (13 atoms, 4×4×4 k-mesh, further k-points of its own for the field's response): 39 s on 16 vCPUs (AMD EPYC).", "r²SCAN single point with Berry-phase polarisation, 3 runs (13 atoms, 5×5×5 k-mesh): 27 to 56 s each on 4 vCPUs (AMD EPYC), summing to 2.1 min.", "Together these used 19 vCPU-minutes."]}}